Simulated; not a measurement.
{"material": "amorphous SiO₂/largely crystalline HfO₂ with an oxide layer of 50% Ac and 50% Hg", "family": "dipole layers between amorphous silica and largely crystalline hafnia", "design": {"dopant": "Hg", "codopant": "Ac", "share": 50}, "added_cations_1e14_per_cm2": {"Ac": 3.63, "Hg": 3.63}, "method": "Learned potentials made this structure. NEP89 quenched the two films, and PET-MAD relaxed them, and then, with every mass set to 25 u, melted the middle of the stack at 5000 K, held it at 3200 K for 4.5 ps, cooled it to 1400 K in 9 ps and then to 100 K, and relaxed it. r²SCAN at 500 eV (PAW, Γ point, dipole correction) then relaxed it for up to 12 steps, towards 0.12 eV/Å. Atoms tagged 0 stayed where the potentials put them, and those tagged 2 moved as one body. The undoped stacks' and crystalline oxides' values were calculated beforehand in the DFT code, with the same PAW files. A threshold shift is the vacuum step of a blank, which is the same stack with a layer of HfO₂, less this stack's.", "check_against_measurements": "This method missed its check: for six elements, differences between mean shifts were 0.32 V off, where 0.25 was allowed and predicting no change gives 0.44. That supports a large change's direction, and not its size. The other quantities are unchecked. No measured shift was compared for Ac. No measured shift was compared for Hg.", "limits": "There is no silicon channel, gate metal or fixed charge, and the layer was put at the interface by hand. The potentials have no explicit long-range electrostatics. PET-MAD's energies favour large dipoles more than r²SCAN's do, so it probably exaggerates differences between layers. The slab's free faces can set its gap. The melt's height is fixed by an assumed volume for each oxide, which the added thickness mostly repeats.", "note": "This is one small glass. Its step scatters from glass to glass by 0.6 to 1.2 V, depending on the layer, so only the mean of many is a prediction. A state's shares are as the DFT code divides it among the atoms, and another division would give other shares.", "zero_of_the_shifts": "The blank only adds HfO₂ to HfO₂, which should shift nothing, yet its vacuum step lies 0.26 ± 0.05 V from that of the stack with no layer, for an unknown cause. So the zero of these shifts is unsure by about that much, and those from the blank were mostly more negative than the measured ones.", "r2SCAN": {"vacuum_step_hafnia_less_silica_eV": -1.659, "slab_gap_eV": 0.883, "highest_filled_state_shares": {"Si": 0.02, "O": 0.94, "Hf": 0.0, "Ac": 0.03, "Hg": 0.01}, "lowest_empty_state_shares": {"Si": 0.01, "O": 0.44, "Hf": 0.03, "Ac": 0.01, "Hg": 0.51}, "threshold_shift_V": -0.362, "largest_force_left_eV_per_angstrom": 1.124, "dopants": {"Ac": {"effective_coordination_number": 5.16, "oxygen_bond_angstrom": 2.466, "share_of_its_oxygens_on_Si": 0.73, "share_of_its_oxygens_on_Hf": 0.5}, "Hg": {"effective_coordination_number": 2.42, "oxygen_bond_angstrom": 2.078, "share_of_its_oxygens_on_Si": 0.55, "share_of_its_oxygens_on_Hf": 0.45}}, "Si_O_Si_bridges": 38, "oxygens_on_one_Si": 20, "O_O_bonds": 0}, "structure_from_the_learned_potentials": {"cell_angstrom": [10.5, 10.5, 29.0], "elements": "Si O O Si O O Si O O O O O O O O O O O Si Si O Si O O O O Si Si O O Si O O Si Si O Si O Si Si O O O O Si Si O O O O O O O Si Si O O O Si Si Si O O Si O O O Si O O O Si O Hf Hf O Hf O O O Hf O O Hf O O O O O O Hf Hf Hf O O O O Hf O Hf Hf O O Hf Hf O O Hf O Hf Hf O Hf O Hf O Hf O O O O O Hf O O Hf O O O Hf O O O O O O O O O O O Hf O Hf O O Ac Hg O O O O Ac O O Hg O Ac Ac O Hg Hg", "tags": "110110010111001001101111011001000100010100000111100100100011011010001010111222122112212221121211222211121221122221121111221122121121211221221112111111111111111111", "positions_angstrom": [[5.699, 9.923, 10.736], [3.45, 6.657, 9.709], [6.627, 9.704, 5.267], [8.338, 0.378, 14.745], [4.056, 0.214, 16.505], [6.718, 4.893, 7.46], [4.509, 2.993, 8.174], [5.883, 2.942, 9.026], [7.6, 8.615, 7.558], [7.054, 2.59, 17.642], [2.798, 5.541, 12.066], [5.416, 9.569, 12.25], [5.556, 5.339, 5.123], [1.045, 4.351, 5.784], [4.318, 9.973, 9.786], [8.348, 3.036, 8.124], [1.243, 9.675, 5.398], [7.415, 4.652, 10.099], [1.351, 9.021, 11.851], [0.204, 8.68, 6.174], [2.782, 8.221, 11.822], [3.586, 1.392, 15.448], [6.537, 8.707, 10.007], [0.901, 9.011, 10.28], [4.457, 6.346, 7.243], [6.836, 1.049, 14.94], [3.523, 6.829, 11.369], [7.862, 9.688, 6.343], [9.864, 2.401, 6.087], [2.125, 2.068, 10.391], [4.021, 10.445, 8.283], [7.293, 3.114, 5.675], [2.915, 6.08, 5.15], [0.829, 2.076, 9.39], [3.371, 5.82, 8.306], [4.822, 3.277, 6.594], [7.117, 3.914, 8.704], [8.96, 9.638, 9.561], [1.555, 5.878, 6.04], [6.236, 6.158, 16.72], [3.652, 4.265, 8.723], [3.831, 10.454, 5.163], [1.917, 5.953, 7.621], [3.85, 1.557, 8.373], [6.113, 4.17, 6.122], [1.244, 1.675, 11.765], [8.472, 7.019, 9.491], [8.314, 6.171, 12.076], [3.626, 0.641, 14.056], [1.891, 1.73, 6.016], [5.171, 9.845, 7.302], [0.436, 0.693, 8.694], [8.015, 0.734, 6.832], [0.844, 2.901, 6.52], [8.562, 5.794, 10.555], [9.223, 9.119, 5.665], [2.683, 10.059, 7.448], [0.941, 3.118, 8.134], [0.024, 9.693, 9.142], [7.859, 8.489, 9.16], [2.395, 0.167, 5.961], [5.02, 6.808, 12.006], [9.05, 1.18, 13.548], [8.362, 2.306, 6.653], [1.43, 0.135, 12.174], [4.749, 7.971, 5.244], [0.517, 7.113, 5.782], [4.431, 6.442, 5.629], [9.864, 4.858, 10.307], [0.293, 8.938, 7.781], [10.327, 2.0, 10.758], [5.069, 9.499, 5.702], [9.643, 7.306, 16.344], [6.207, 2.291, 19.589], [9.016, 0.248, 18.183], [3.66, 9.162, 22.057], [4.777, 7.413, 22.346], [6.142, 0.41, 23.818], [10.264, 7.415, 20.093], [3.658, 5.667, 22.058], [4.775, 0.412, 22.344], [7.561, 7.348, 19.899], [2.051, 3.728, 19.263], [7.441, 9.156, 23.447], [3.66, 2.164, 22.056], [2.297, 2.145, 16.13], [8.91, 5.659, 22.058], [6.186, 2.156, 21.86], [8.585, 0.406, 23.869], [10.067, 5.489, 18.304], [9.062, 7.452, 18.336], [2.192, 9.16, 23.451], [1.08, 5.568, 19.688], [3.336, 3.914, 23.87], [2.25, 7.355, 20.196], [5.066, 4.044, 20.186], [8.585, 3.904, 23.868], [4.775, 3.915, 22.344], [8.59, 7.408, 23.875], [7.437, 2.155, 23.444], [3.837, 0.191, 18.501], [7.914, 9.379, 14.253], [4.571, 2.082, 18.454], [2.19, 2.162, 23.446], [3.618, 7.448, 18.757], [0.894, 3.913, 23.82], [8.912, 9.156, 22.057], [1.104, 9.182, 19.75], [7.554, 3.996, 19.67], [10.029, 7.408, 22.349], [10.025, 3.907, 22.345], [0.941, 9.151, 21.867], [7.44, 5.657, 23.447], [10.203, 0.353, 20.195], [6.503, 9.178, 19.703], [3.341, 7.415, 23.877], [0.818, 2.222, 19.768], [7.792, 9.059, 18.075], [5.05, 0.319, 20.224], [5.052, 9.011, 18.349], [6.188, 9.154, 21.863], [6.148, 7.408, 23.82], [8.729, 3.864, 17.946], [9.912, 2.206, 18.26], [6.144, 3.911, 23.818], [2.189, 5.663, 23.45], [2.152, 0.647, 19.561], [0.936, 2.156, 21.862], [5.125, 6.122, 18.003], [6.738, 3.018, 15.523], [6.188, 5.658, 21.862], [10.302, 9.184, 18.232], [0.938, 5.656, 21.864], [10.289, 3.937, 20.328], [6.249, 7.378, 15.715], [3.336, 0.414, 23.868], [8.909, 2.155, 22.054], [7.54, 5.894, 17.728], [0.898, 7.407, 23.825], [0.894, 0.412, 23.819], [2.518, 9.042, 18.276], [6.378, 5.675, 19.766], [5.007, 7.33, 20.282], [10.026, 0.407, 22.345], [0.322, 8.282, 12.823], [9.046, 0.404, 16.198], [9.024, 7.404, 14.035], [1.19, 3.643, 14.759], [2.343, 6.026, 18.011], [6.821, 3.544, 13.471], [1.254, 2.812, 12.839], [5.79, 4.797, 15.988], [5.316, 9.466, 14.493], [7.467, 0.583, 19.524], [4.702, 2.6, 15.548], [0.563, 5.728, 16.082], [8.545, 3.895, 15.978], [3.603, 3.942, 17.374], [7.972, 2.161, 11.761], [6.568, 0.776, 10.672], [1.058, 5.163, 11.248], [5.835, 5.15, 12.775]]}, "structure_after_r2SCAN": {"cell_angstrom": [10.5, 10.5, 29.0], "elements": "Si O O Si O O Si O O O O O O O O O O O Si Si O Si O O O O Si Si O O Si O O Si Si O Si O Si Si O O O O Si Si O O O O O O O Si Si O O O Si Si Si O O Si O O O Si O O O Si O Hf Hf O Hf O O O Hf O O Hf O O O O O O Hf Hf Hf O O O O Hf O Hf Hf O O Hf Hf O O Hf O Hf Hf O Hf O Hf O Hf O O O O O Hf O O Hf O O O Hf O O O O O O O O O O O Hf O Hf O O Ac Hg O O O O Ac O O Hg O Ac Ac O Hg Hg", "tags": "110110010111001001101111011001000100010100000111100100100011011010001010111222122112212221121211222211121221122221121111221122121121211221221112111111111111111111", "positions_angstrom": [[5.752, 9.831, 10.621], [3.37, 6.684, 9.695], [6.627, 9.704, 5.267], [8.45, 0.888, 14.576], [3.768, 0.89, 16.021], [6.718, 4.893, 7.46], [4.509, 2.993, 8.174], [5.879, 2.966, 9.056], [7.6, 8.615, 7.558], [7.201, 3.295, 17.315], [2.751, 5.754, 12.15], [5.486, 9.584, 12.164], [5.556, 5.339, 5.123], [1.045, 4.351, 5.784], [4.333, 9.892, 9.751], [8.348, 3.036, 8.124], [1.243, 9.675, 5.398], [7.452, 4.677, 10.067], [1.381, 9.163, 11.848], [0.204, 8.68, 6.174], [2.822, 8.392, 11.802], [3.574, 2.123, 14.893], [6.58, 8.534, 10.006], [0.94, 9.128, 10.283], [4.457, 6.346, 7.243], [6.973, 1.424, 15.136], [3.482, 6.969, 11.329], [7.862, 9.688, 6.343], [9.864, 2.401, 6.087], [2.171, 2.132, 10.413], [4.021, 10.445, 8.283], [7.293, 3.114, 5.675], [2.915, 6.08, 5.15], [0.872, 2.097, 9.409], [3.371, 5.82, 8.306], [4.822, 3.277, 6.594], [7.117, 3.914, 8.704], [8.982, 9.605, 9.579], [1.555, 5.878, 6.04], [6.49, 6.644, 16.296], [3.652, 4.265, 8.723], [3.831, 10.454, 5.163], [1.917, 5.953, 7.621], [3.85, 1.557, 8.373], [6.113, 4.17, 6.122], [1.297, 1.825, 11.813], [8.602, 6.982, 9.368], [8.364, 6.225, 11.946], [3.82, 1.394, 13.508], [1.891, 1.73, 6.016], [5.171, 9.845, 7.302], [0.417, 0.734, 8.7], [8.015, 0.734, 6.832], [0.844, 2.901, 6.52], [8.646, 5.79, 10.461], [9.223, 9.119, 5.665], [2.683, 10.059, 7.448], [0.941, 3.118, 8.134], [0.036, 9.723, 9.126], [7.911, 8.441, 9.131], [2.395, 0.167, 5.961], [5.008, 6.926, 11.84], [9.05, 1.966, 13.541], [8.362, 2.306, 6.653], [1.402, 0.267, 12.242], [4.749, 7.971, 5.244], [0.517, 7.113, 5.782], [4.431, 6.442, 5.629], [9.917, 4.811, 10.285], [0.293, 8.938, 7.781], [10.381, 2.056, 10.778], [5.069, 9.499, 5.702], [9.689, 7.702, 15.864], [6.329, 2.791, 19.17], [9.197, 0.694, 17.842], [3.755, 9.651, 21.589], [4.872, 7.903, 21.878], [6.237, 0.9, 23.35], [10.382, 7.885, 19.677], [3.753, 6.156, 21.589], [4.87, 0.902, 21.875], [7.671, 7.85, 19.461], [2.177, 4.269, 18.834], [7.536, 9.645, 22.978], [3.755, 2.654, 21.587], [2.337, 3.042, 15.486], [9.005, 6.149, 21.59], [6.281, 2.646, 21.392], [8.68, 0.896, 23.4], [10.249, 6.024, 17.863], [9.17, 7.93, 17.949], [2.287, 9.65, 22.982], [1.198, 6.04, 19.265], [3.431, 4.403, 23.402], [2.393, 7.766, 19.645], [5.152, 4.574, 19.66], [8.68, 4.394, 23.399], [4.87, 4.404, 21.875], [8.685, 7.897, 23.406], [7.532, 2.645, 22.976], [3.929, 0.694, 17.997], [7.993, 10.099, 13.718], [4.739, 2.54, 18.003], [2.284, 2.652, 22.978], [3.791, 7.958, 18.234], [0.988, 4.402, 23.351], [9.007, 9.645, 21.589], [1.246, 9.633, 19.298], [7.699, 4.51, 19.407], [10.124, 7.897, 21.881], [10.12, 4.397, 21.876], [1.036, 9.64, 21.398], [7.535, 6.146, 22.978], [10.342, 0.813, 19.726], [6.583, 9.685, 19.24], [3.436, 7.904, 23.408], [0.994, 2.707, 19.324], [7.938, 9.557, 17.676], [5.144, 0.767, 19.755], [5.18, 9.537, 17.774], [6.283, 9.643, 21.394], [6.243, 7.897, 23.352], [8.963, 4.365, 17.785], [10.088, 2.657, 17.851], [6.238, 4.4, 23.35], [2.284, 6.152, 22.981], [2.271, 1.125, 19.086], [1.031, 2.646, 21.394], [5.298, 6.659, 17.489], [6.909, 3.446, 15.16], [6.282, 6.147, 21.393], [10.457, 9.584, 17.8], [1.033, 6.146, 21.396], [10.347, 4.416, 19.806], [6.618, 7.896, 15.346], [3.431, 0.903, 23.4], [9.004, 2.644, 21.586], [7.719, 6.309, 17.365], [0.993, 7.896, 23.357], [0.989, 0.902, 23.351], [2.648, 9.512, 17.818], [6.506, 6.156, 19.336], [5.118, 7.869, 19.781], [10.121, 0.896, 21.876], [0.375, 8.386, 12.814], [9.419, 0.773, 15.867], [8.703, 7.869, 13.631], [0.174, 3.487, 14.668], [2.479, 6.554, 17.348], [6.885, 3.676, 13.135], [1.258, 2.998, 12.872], [6.104, 5.315, 15.501], [5.339, 10.052, 14.35], [7.576, 1.098, 19.08], [4.874, 3.136, 15.189], [0.89, 6.633, 15.74], [8.947, 4.231, 15.668], [3.856, 4.464, 16.96], [7.924, 2.223, 11.413], [6.656, 0.636, 10.389], [1.058, 5.244, 11.295], [5.852, 5.268, 12.483]]}, "run_times": ["melt and quench of 2 cells with the learned potential PET-MAD, 64 runs (162 atoms): 2,187 to 12,971 s each on 4 vCPUs (AMD EPYC, Intel Xeon).", "r²SCAN relaxation, 117 runs (162 atoms): 395 to 4,771 s each on 16 vCPUs (AMD EPYC, Intel Xeon).", "HSE06 single point (162 atoms): 1,364 s on 16 vCPUs (AMD EPYC)."]}